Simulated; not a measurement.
{"property": "migration barrier of a dopant or an impurity", "host": "CoSi2", "host_structure": "fluorite-type", "guest": "F", "defect": "interstitial F", "definition": "The highest point of the lowest path that was found on which the guest can travel without end in at least one direction, counted from the defect's lowest form (a form is a relaxed local minimum). As for diffusion in equilibrium, the path needn't pass through that form, though a guest that starts there has to get out of it first. The guest may take a host atom's site while that atom stays beside it (within 3.3 Å for the lowest form, unless the path has a lower one, and about 4.7 Å on the way). It leaves out the energy to form the defect, and any trapping at others.", "method": "Plane-wave PAW DFT in our DFT code, on the host's r²SCAN lattice, with the supercell fixed and all atoms free. Forms were relaxed from many starts and joined by climbing-image elastic bands, in r²SCAN at 420 eV, in 96 sites with 2×2×2 k-points. In all it took 34 relaxations and 34 bands in r²SCAN. r²SCAN's barrier is from single points on the deciding structures, at 520 eV with 5×5×5 k-points. It has no spin polarisation. There is no zero-point, thermal, spin–orbit or added dispersion term.", "known_errors": "r²SCAN missed 13 measured barriers of H, C, N and O in elemental metals by 0.18 eV on average (at worst 0.60 too high). No compound was checked. The search can miss a lower form or path. A second one, with other random starts and twice the effort, moved 3 of 97 barriers by over 0.1 eV. VASP, on the same structures, came within 0.02 eV of 18 r²SCAN barriers of closed-shell defects in hosts with a gap, on average, and 0.11 at worst.", "doubts": ["Some of these results are doubtful; see the notes after them."], "migration_barrier_eV": {"r2SCAN": 1.54}, "r2SCAN_barrier_is_for_travel": "in all three dimensions", "directions": {"about": "These are r²SCAN's as relaxed, and those by extent count from form A. Directions and planes are in the conventional cell, and stand for their equivalents, which together may span more dimensions than one path does. All but the lowest had a lighter search, and so are upper bounds.", "r2SCAN_barriers_by_extent_of_travel_eV": {"in all three dimensions": 1.84}}, "path": {"about": "Structures and energies here are r²SCAN's as relaxed, before the final single points, and energies count from form A. A letter stands for all of a form's copies by symmetry, and a hop may be taken either way. Up to five of the lowest forms are listed, with those on the path. Other atoms than those named may lie well off their sites.", "forms": {"A": {"r2SCAN_energy_eV": 0.0, "is": "F 0.9 Å from a site of Co, with a displaced Co atom 3.2 Å from it. Nearest to the guest are 2 Si at 1.87 Å."}, "B": {"r2SCAN_energy_eV": 1.38, "is": "F between the sites. Nearest to the guest are 2 Si at 1.79 Å and 1 Co at 1.91 Å."}, "C": {"r2SCAN_energy_eV": 1.45, "is": "F between the sites. Nearest to the guest are 2 Si at 1.79 Å and 2 Co at 2.07 Å."}, "D": {"r2SCAN_energy_eV": 2.05, "is": "F between the sites. Nearest to the guest are 1 Co at 1.96 Å and 4 Si at 2.24 to 2.25 Å."}, "E": {"r2SCAN_energy_eV": 2.28, "is": "F between the sites, with a displaced Si atom 2.6 Å from it. Nearest to the guest are 1 Si at 1.72 Å and 2 Co at 2.00 to 2.01 Å."}}, "hops": [{"hop": 1, "between": ["B", "B"], "largest_moves": "F by 1.6 Å", "r2SCAN_energies_along_it_eV": [1.38, 1.55, 1.84, 1.64, 1.45, 1.38], "is_the_highest": true}, {"hop": 2, "between": ["B", "B"], "largest_moves": "Si by 0.8 Å, Si by 0.8 Å and F by 0.6 Å", "r2SCAN_energies_along_it_eV": [1.38, 1.49, 1.45, 1.48, 1.46, 1.38]}], "a_sequence_of_hops_that_repeats": [1, 2], "at_the_highest_saddle": "Nearest to the guest are 1 Si at 1.69 Å and 1 Co at 1.91 Å.", "r2SCAN_top_of_the_lowest_path_found_that_passes_through_A_as_relaxed_eV": 1.91}, "r2SCAN_as_relaxed_by_sites_in_the_supercell_eV": {"96": 1.84}, "structures": {"about": "The cells are the host's r²SCAN ones. The atoms are those within 4.5 Å of the guest, in Å from it, as r²SCAN relaxed them. The saddle needn't lie beside the lowest form.", "space_group": "Fm-3m (225)", "conventional_cell_ang": [[5.315, 0.0, 0.0], [0.0, 5.315, 0.0], [0.0, 0.0, 5.315]], "supercell_ang": [[0.0, -10.63, 0.0], [-10.63, 0.0, 0.0], [0.0, 0.0, -10.63]], "lowest_form": ["F 0.00 0.00 0.00", "Si -0.83 -0.85 1.44", "Si -0.83 -0.85 -1.44", "Si -0.81 2.11 1.46", "Si -0.81 2.11 -1.46", "Si 2.12 -0.86 1.49", "Si 2.12 -0.86 -1.50", "Co -2.07 -2.07 0.00", "Co 3.12 0.62 0.00", "Si 2.01 2.06 1.42", "Si 2.01 2.06 -1.42", "Co -1.99 0.64 2.61", "Co -1.99 0.63 -2.62", "Co 0.65 -1.99 2.62", "Co 0.65 -1.99 -2.62", "Si -3.37 -0.70 1.32", "Si -3.37 -0.70 -1.32", "Si -0.68 -3.38 1.31", "Si -0.68 -3.38 -1.32", "Co -2.00 3.26 0.00", "Co 3.34 -1.96 0.00", "Si -0.67 -0.69 4.01", "Si -0.67 -0.69 -4.01", "Si -3.38 1.96 1.33", "Si -3.38 1.96 -1.33", "Si 2.00 -3.38 1.32", "Si 2.00 -3.38 -1.33", "Co 0.64 3.26 2.64", "Co 0.64 3.26 -2.64", "Co 3.33 0.64 2.59", "Co 3.33 0.64 -2.59"], "highest_saddle": ["F 0.00 0.00 0.00", "Si 0.15 1.19 -1.19", "Co -1.66 -0.66 0.66", "Si -0.23 -2.08 -0.90", "Si -0.23 0.90 2.08", "Co 1.16 -0.55 -2.23", "Co 1.16 2.23 0.55", "Si -0.25 -1.95 1.95", "Si 2.54 0.83 -0.83", "Si -2.89 0.78 -0.78", "Si 2.43 -1.86 -0.82", "Si 2.43 0.82 1.86", "Co -1.55 2.11 -2.11", "Co 1.08 -3.17 0.52", "Co 1.08 -0.52 3.17", "Si -2.91 -1.88 -0.79", "Si -2.91 0.79 1.88", "Si 2.42 -1.86 1.86", "Si -0.26 0.77 -3.54", "Si -0.26 3.54 -0.77", "Co 3.74 -0.53 0.53", "Si -0.24 -1.87 -3.49", "Si -0.24 3.49 1.87", "Si -2.96 -1.91 1.91", "Co -1.60 -3.22 -2.18", "Co -1.60 2.18 3.22", "Si 2.48 0.83 -3.50", "Si 2.48 3.50 -0.83"]}, "notes_on_the_results": {"doubts": ["The final single points moved r²SCAN's barrier by -0.30 eV, so it depends on the k-points, or on which electronic state a run finds."]}, "warnings_in_any_run_including_those_set_aside": {"cutoff_below_recommended": "The cutoff of 420 eV is below the recommended 500 eV.", "neb_end_point": "The first end point is at least 0.011 eV higher than another geometry on the same side of the energy maximum, so the barrier from this end point is underestimated."}, "run_times": ["a stretch of the search, which is many r²SCAN relaxations and elastic bands, in our DFT code, 4 runs (97 atoms): 752 to 6,619 s each on 16 vCPUs (AMD EPYC).", "r²SCAN single point, at the higher cutoff and on the finer mesh, in our DFT code, 3 runs (97 atoms): 281 to 312 s each on 16 vCPUs (AMD EPYC)."]}